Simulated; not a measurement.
{"property": "core-level binding energies and their shifts (XPS)", "surface": "bare Ni(111)", "species": "What this step leaves on the surface.", "step": "Dissociative adsorption, on bare Ni(111): H₂ dissociates at a bond to H", "equation": "H₂ → H* + H*", "notation": "A star marks what is bound to the surface.", "molecules": ["H₂, hydrogen"], "structure_from": "r²SCAN+rVV10 in our DFT code relaxed it, after a search with a learned potential. In that functional the step's energy is -1.20 eV, where a negative one is downhill. That doesn't show that the step occurs, and the product may have lower forms.", "series": ["Core levels after a step on several surfaces: H₂ dissociates at a bond to H, changing the surface", "Core levels after a step on bare Ni(111): HY dissociates at a bond to H, changing the molecule HY"], "slab": "The slab was cut from the bulk crystal, with 4 atomic layers. The lowest 2 are held at the bulk's places. Here its cell has 64 Ni and 2 H in all, on 0.83 nm², which makes 1.20 of the added species per nm².", "definition": "A binding energy is the energy that takes one electron out of that atom's core shell, with the other electrons relaxed and the nuclei held, as in the main line of an X-ray photoelectron spectrum (XPS). It counts from the Fermi level. For a shift from a gas, the clean face's work function is added. A shift is this line less the other, so that a positive one is a higher binding energy. Its initial-state part is the change in the depth of the shell's Kohn–Sham level without a hole, and its final-state part is the rest, which is negative where the hole is better screened. Satellites, multiplets and vibrations are left out.", "method": "Plane-wave PAW DFT in VASP 6.6.1, in r²SCAN, RPBE and PBEsol, all on that one structure, with a cutoff of 450 eV, real-space projectors, Gaussian smearing of 0.15 eV, a shifted 3×3 mesh, and the Coulomb kernel cut off across the vacuum. The PAW files are Ni and H. Each energy is the difference of two self-consistent total energies, with and without the hole (ΔSCF). The hole is spherical and has no spin, and the rest of the core is frozen. The runs are spin-polarised, with a free moment. The electron goes to the Fermi level. Our own classical correction, for a charge and its mirror image with the calculated dipole, takes out the repulsion of the hole's periodic images. Charges are Bader's, from critic2, and count the hole's own. They're only a rough guide to a shift, since a hole makes its atom's basin swell, and the border between two atoms of one element moves easily. So a species' gain of Bader electrons overstates what the hole draws from the slab, most of all where its atom is bonded to the surface. A bond here is a distance within about 0.4 Å of the sum of two covalent radii.", "scale": "The calculation gives only differences, so each functional is made to match one measured line of each element, which no shift depends on: Ni 2p3/2 at 852.8 eV from the Fermi level in NiAl (as given by Hsu et al., 1988).", "known_errors": "Our lab check was on faces of metals, clean and with atoms or small molecules. r²SCAN missed 19 measured shifts of the substrate's own top atoms by 0.07 eV on average, or 20% of their mean size (RPBE by 0.06 eV and PBEsol by 0.06 eV), and by 0.1 at most, and had the right sign in 15 of the 15 of 0.2 eV or more. It missed 34 binding energies by 0.20 eV on average, or 0.05% (RPBE by 0.26 eV and PBEsol by 0.27 eV), and by 0.7 at most. In a change of those from one species or surface to another it missed by 0.29 eV, or 23% of the changes' mean size. That met our own marks. The scale of Ni is set in a metallic crystal, and carries over to other materials less well. On such scales r²SCAN's binding energies of gases were off from measurements by -0.1 to +0.1 eV for Sn, -1.2 to -0.3 eV for Ti, -1.1 to -0.3 eV for Cr, +0.3 to +0.4 eV for Fe and +0.2 to +0.9 eV for Co (at most 0.3%), and no other element was tested. A distance between such a line and another element's has that error too, and shifts between like compounds should be surer. On the molecules by which we chose the PAW files, r²SCAN's shifts differed on average from those of all-electron PySCF, whose whole core relaxes, by 0.08 eV for Ni (8%; 3 molecules; 0.23 eV in the final-state part alone). In tests on Al, Cu or Ru, a line moved by 0.02 eV on average and 0.07 at most with the holes twice as far apart, at the same coverage (6 holes, in PBEsol); by 0.01 eV on average and 0.02 at most with a finer k-mesh (6 holes, in PBEsol); by 0.04 eV on average and 0.14 at most with a cutoff of 600 eV and exact projectors (6 holes, in r²SCAN). At the top of a tall species the holes' distance moved one by 0.11 eV. No thicker slab of a metal was tested. No shift of a surface species from a free molecule was checked against measurements, and such a one also has the error of the face's vacuum level. The lines are for this coverage, and include the field of the species in the other cells. In three PBEsol tests outside metals, a quarter of the coverage moved a line by 0.14 to 0.37 eV, or 14 to 27% of the species' change to the vacuum level. A line also depends on its structure: bonds 0.02 Å shorter moved one molecule's Hf 4f by 0.22 eV.", "substrate": {"about": "Its own lines are of a hole in a supercell of 27 atoms of the bulk crystal, at the slab's calculated lattice. The scales' crystals have lattices of their own, so even a pure metal's line can differ a little from the one that sets its scale.", "binding_energy_eV": {"Ni 2p3/2": {"r²SCAN": 852.14, "RPBE": 852.08, "PBEsol": 852.1}}, "clean_face's_work_function_eV": {"r²SCAN": 4.94, "RPBE": 4.91, "PBEsol": 5.32}, "work_function_with_the_species_in_r²SCAN_eV": 5.0}, "lines": [{"line": "Ni 2p3/2", "atom": "Ni1", "which_is": "surface Ni bonded to 2 H and 9 Ni", "atoms_like_it_with_itself": 1, "bond_lengths_ang": {"H": [1.67, 1.68], "Ni": "2.45 to 2.49"}, "height_over_the_clean_face's_outermost_heavy_atom_ang": 0.1, "doubt": "The atom has a moment, so its measured line is split by the hole's spin, and this is only about the mean of those parts.", "binding_energy_eV": {"r²SCAN": 852.08, "RPBE": 852.04, "PBEsol": 852.06}, "shifts": [{"from": "the substrate's own line", "eV": {"r²SCAN": -0.06, "RPBE": -0.04, "PBEsol": -0.05}, "initial-state_part_in_r²SCAN_eV": -0.41, "final-state_part_in_r²SCAN_eV": 0.35}], "in_r²SCAN": {"bader_charge_without_and_with_the_hole_e": [0.1, 0.26], "moment_without_and_with_the_hole_muB": [0.43, -0.03], "correction_for_the_hole's_images_already_included_eV": 0.0}}, {"line": "Ni 2p3/2", "atom": "Ni2", "which_is": "surface Ni bonded to H and 9 Ni", "atoms_like_it_with_itself": 4, "bond_lengths_ang": {"H": [1.71], "Ni": "2.43 to 2.47"}, "height_over_the_clean_face's_outermost_heavy_atom_ang": 0.0, "doubt": "The atom has a moment, so its measured line is split by the hole's spin, and this is only about the mean of those parts.", "binding_energy_eV": {"r²SCAN": 851.93, "RPBE": 851.87, "PBEsol": 851.89}, "shifts": [{"from": "the substrate's own line", "eV": {"r²SCAN": -0.22, "RPBE": -0.21, "PBEsol": -0.22}, "initial-state_part_in_r²SCAN_eV": -0.39, "final-state_part_in_r²SCAN_eV": 0.17}], "in_r²SCAN": {"bader_charge_without_and_with_the_hole_e": [0.04, 0.2], "moment_without_and_with_the_hole_muB": [0.62, -0.04], "correction_for_the_hole's_images_already_included_eV": 0.0}}], "agreement_of_the_functionals": {"shifts_whose_sign_they_agree_on": 1, "shifts_whose_sign_they_disagree_on": 0, "other_shifts_within_0.1_eV_of_zero_in_one_or_more": 1, "their_mean_span": "0.02 eV, or 13% of the shifts' mean size"}, "clean_face's_top_atoms'_binding_energies_in_r²SCAN_eV": ["Ni bonded to 9 Ni, 0.0 Å deep: 851.83", "Ni bonded to 12 Ni, 2.0 Å deep: 852.06"], "structure": {"about": "In Å, with z along the outward normal. The atoms with lines are numbered, and the rest of the species and the slab's nearest atoms follow.", "cell_ang": [[9.801, 0.0, 0.0], [-4.901, 8.488, 0.0], [0.0, 0.0, 17.0]], "atoms": ["Ni1 0.00 0.00 0.00", "Ni2 1.23 2.14 -0.04", "H -0.01 -1.40 0.91", "H 0.00 1.42 0.90", "Ni 2.43 2.84 -2.04", "Ni 2.45 4.26 -0.07", "Ni 3.68 2.13 -0.06", "Ni 1.23 -2.12 -0.04", "Ni -1.23 -2.12 -0.04", "Ni 1.21 0.72 -2.05", "Ni 0.00 2.84 -2.05", "Ni 0.00 4.27 -0.06", "Ni 2.47 0.01 -0.07", "Ni -0.01 -1.39 -2.04", "Ni -1.23 2.14 -0.05", "Ni -2.48 0.01 -0.07", "Ni -1.22 0.72 -2.05", "Ni 1.22 4.96 -2.05", "Ni 3.67 0.72 -2.04", "Ni 2.44 -1.40 -2.04", "Ni -2.45 -1.40 -2.05"]}, "run_times": ["the ground state of a slab in VASP, in PBEsol and then RPBE and then r²SCAN (66 atoms): 3,995 s on 16 vCPUs (Intel Xeon).", "a core hole of a slab in VASP, in PBEsol and then RPBE and then r²SCAN, 2 runs (66 atoms): 5,101 to 7,932 s each on 16 vCPUs (AMD EPYC, Intel Xeon)."]}